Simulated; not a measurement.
{"formula": "PaF5", "space_group": "I4/m", "property": "band gap under pressure", "method": {"name": "r²SCAN+rVV10, from cells of slightly less and more volume with the shape and atoms relaxed, at 0 K", "program": "dft", "known_error": "In our tests of r²SCAN on nine mostly stiff crystals without moments, the gap's dE/d ln V was on average 1.0 eV from the measured one and its dE/dP 7 meV per GPa, though a soft crystal's error per GPa can be many times that."}, "notes": ["Its molecules, chains or layers are only weakly bound to one another, so the modulus, and any slope per GPa, is rough.", "The slopes leave out spin–orbit coupling, which can change them.", "The remaining notes are on the crystal's structure and ground state.", "Few compounds of Pa have been made, so a missing competing phase is likelier than usual.", "Where empty 5f levels set the gap, that in r²SCAN+rVV10 can be far narrower than a hybrid functional's, and we haven't tested it against measurement.", "With spin–orbit coupling a gap in r²SCAN+rVV10 is usually too narrow, so it needn't be nearer the real one than the gap without."], "caution": "Some of these results are doubtful; see the notes after them.", "values": {"gap_slope_with_pressure_meV_per_GPa": -17.5, "gap_slope_with_log_volume_eV": 0.41, "least_direct_gap_slope_with_log_volume_eV": 0.33, "hydrostatic_bulk_modulus_GPa": 23.7}, "structure": {"cell": {"a": 6.327, "c": 4.507}, "sites": [["Pa", "2a", 0, 0, 0], ["F", "2b", 0, 0, 0.5], ["F", "8h", 0.1189, 0.3008, 0]], "relaxed_in": "r²SCAN+rVV10", "starting_structure": "a calculated one, made by putting other elements into a structure from the Materials Project or the Crystallography Open Database and relaxing it with the learned potential PET-OMat"}, "ground_state": {"method": "r²SCAN+rVV10", "program": "dft", "energy_above_hull_meV_per_atom": 63, "band_gap_eV": 4.68, "band_gap_with_spin_orbit_eV": 4.3, "magnetic_order": "none"}, "notes_on_the_results": {"notes": ["With 2% less and more volume (steps of 0.02 in ln V), and the shape and atoms relaxed, the pressure changes by +0.52 and −0.43 GPa, which is a bulk modulus of 23.7 GPa. Each 1% of volume changes a by 0.44% and c by 0.11%.", "The r²SCAN+rVV10 gap changes by −8 meV when squeezed and by +8 meV when stretched, so dE/d ln V is 0.41 eV and dE/dP is −17.5 meV per GPa.", "The least direct gap changes by −7 meV when squeezed and by +7 meV when stretched, so its dE/d ln V is 0.33 eV and its dE/dP is −14.1 meV per GPa.", "A slope of under 1 eV in the volume is within the method's error, so even its sign is unsure.", "The remaining notes are on the crystal's structure and ground state.", "The crystal lies 63 meV per atom above another structure of this formula, one from our own calculations in space group I-42d."]}, "run_times": {"this_property": ["r²SCAN+rVV10 relaxation in a fixed cell, 5 runs (6 atoms, 500 k-points): from 6 s (1 step) to 8 s (4 steps) on 16 vCPUs (Intel Xeon), summing to 32 s.", "r²SCAN+rVV10 single point with band energies, 3 runs (6 atoms, 96 k-points, bands at 45 k-points): 8 to 9 s each on 4 vCPUs (Intel Xeon), summing to 25 s.", "Together these used 10 vCPU-minutes."]}}